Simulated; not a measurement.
{"formula": "KSnBrF2", "space_group": "P2_1/m", "property": "refractive index and optical absorption", "method": {"name": "r²SCAN+rVV10 by independent particles, moved to HSE06's gap, without excitons, local fields, phonons or spin–orbit coupling", "program": "dft", "known_error": "In our tests on 54 crystals with direct gaps over 1.2 eV, it missed the refractive index measured below the gap by 3% on average, while Abbe numbers were about a quarter too high, and absorption near the edge was often only half the measured."}, "notes": ["The onsets rest on HSE06's gap, which is too narrow in such halides, and leave out excitons, which lower a real edge and so take back part of that error. In our tests on five, that gap lay from 1.5 eV under the measured edge of absorption to 0.3 above it.", "Coordinates of k are in the reciprocal axes of the conventional cell.", "The remaining notes are on the crystal's structure and ground state.", "The gap of a halide in r²SCAN+rVV10 is typically 25 to 35% too narrow, by our tests."], "structure": {"cell": {"a": 6.869, "b": 4.318, "c": 8.057, "beta": 99.53}, "sites": [["K", "2e", 0.1839, 0.25, 0.4082], ["Sn", "2e", 0.2016, 0.25, 0.9165], ["Br", "2e", 0.6192, 0.25, 0.3084], ["F", "2e", 0.9472, 0.25, 0.0663], ["F", "2e", 0.9967, 0.25, 0.701]], "relaxed_in": "r²SCAN+rVV10", "starting_structure": "a calculated one from the Alexandria database"}, "values": {"refractive_index_at_long_wavelengths": 1.79, "electronic_permittivity": 3.21, "refractive_index_at_589_nm": 1.84, "refractive_index_at_589_nm_by_polarisation": {"at 32° from a": 1.74, "along b": 1.87, "at 23° from c": 1.9}, "birefringence_at_long_wavelengths": 0.132, "birefringence_at_589_nm": 0.159, "abbe_number": 22, "onset_of_direct_absorption_at_1_per_μm_eV": 4.67, "onset_above_band_gap_eV": 0.13, "onset_of_direct_absorption_at_10_per_μm_eV": 4.83, "direct_absorption_at_589_nm_per_μm": 0, "efficiency_of_an_ideal_solar_cell_0.5_μm_thick_by_direct_absorption_percent": 0.0}, "ground_state": {"method": "r²SCAN+rVV10", "program": "dft", "energy_above_hull_meV_per_atom": 19, "magnetic_order": "none"}, "notes_on_the_results": {"notes": ["Every transition is moved up by 0.65 eV, which makes the least direct gap 4.66 eV, as in HSE06. The band gap in HSE06 is 4.53 eV, and without phonons nothing is absorbed between the two.", "The transition across r²SCAN+rVV10's least direct gap, at a point near k = (0.18, 0, 0.4), is allowed: its Kane energy 2|p|²/m is 1.58 eV, as a mean over polarisations.", "Some polarisation reaches 1 per μm at 4.66 eV, and at 4.79 eV all of them do, a spread of 0.13 eV. The first polarisation lies at 9° from c and the last at 28° from a, 81° apart.", "Up to 12 eV, the mean ε₂, smoothed by 0.1 eV, has peaks of 3.3 at 5.2 eV, 5.6 at 6.2 eV and 2.4 at 10.2 eV."]}, "run_times": {"this_property": ["HSE06 single point with band energies (10 atoms, 30 k-points, bands at 11 k-points): 13 s on 16 vCPUs (Intel Xeon).", "r²SCAN+rVV10 single point with independent-particle optics (10 atoms, 80 k-points, 88 bands, k·p interpolation between the k-points): 57 s on 4 vCPUs (Intel Xeon).", "r²SCAN+rVV10 single point with independent-particle optics (10 atoms, 80 k-points, 1 k-point for the optics, 23 empty bands): 33 s on 4 vCPUs (Intel Xeon).", "Together these used 9.5 vCPU-minutes."]}}